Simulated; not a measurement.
{"molecule": "SiEt2", "what": "The cross section and rate for the ionisation of diethylsilicon by electrons, with its polarisability, in the gas", "formula": "C4H10Si", "ligands": {"Et": "ethyl"}, "about": "Each species is calculated as one molecule in vacuum, in its lowest form found. Molecules are chosen to fill series, and some have never been made.", "series": ["The ions of MEt2, in the gas", "The ions of SiEtX, in the gas", "The ions of SiX2, in the gas", "The ions of SiHₙEt2, in the gas", "The ions of SiH₂₋ₙEtₙ, in the gas", "The ions of SiMe₂₋ₙEtₙ, in the gas", "The ions of SiEtₙ, in the gas", "The ions of SiEt₂₋ₙFₙ, in the gas", "The ions of SiEt2Clₙ, in the gas", "The ions of SiEt₂₋ₙClₙ, in the gas", "The ions of SiEt₂₋ₙ(NMe2)ₙ, in the gas", "The ions of SiEt₂₋ₙ(OMe)ₙ, in the gas"], "method": {"structure": "The lowest form found of the neutral, a singlet, from starts that the learned potential OrbMol-v2 proposed. It was relaxed in ωB97X-D3(BJ), in PySCF.", "cross_section": "The binary-encounter-Bethe (BEB) model of Kim and Rudd (Phys. Rev. A 50, 3954), a formula with no fitted constant, on the binding and kinetic energies of Hartree–Fock orbitals from PySCF 2.15.1. Those are in def2-TZVP. The level with the largest share (96%) of the orbital that ωB97X-D3(BJ)'s ion lacks is moved to ωB97M-V's vertical ionisation energy, as is any that lies above that, and the others keep Hartree–Fock's energies, which are often too deep. The rates depend strongly on those levels, so they're rougher than the peak. It's the total over all the ions that a collision gives, but leaves out excitation followed by autoionisation. Orbitals of like energies are listed together. Atoms beyond Ne have that basis uncontracted, and SBKJC core potentials, after Huo and Kim (Chem. Phys. Lett. 319, 576). Ionisation from those cores is left out.", "on_G₀W₀'s_levels": "The same sum, on ωB97X-D3(BJ)'s orbitals in that basis, with their binding energies from PySCF's G₀W₀ (density-fitted, by analytic continuation), and with no level moved. Each estimates a band of the photoelectron spectrum, without spin–orbit coupling, though beyond about 20 eV a real band often breaks up into satellites. Levels that DFT puts deeper than 40 eV only keep DFT's energies, and are marked so. A level's make-up is Löwdin's, in the free atoms' orbitals.", "dipole_and_polarisability": "ωB97M-V without its VV10 term, in PySCF, with all electrons in x2c-TZVPPall and diffuse functions. The polarisability is the electronic part alone, from the dipole in small static fields."}, "checks_against_measurements": ["On 13 measured peak cross sections of main-group molecules (etchants, CO2 and halides of Si, Ga, Ge and Sn), BEB on Hartree–Fock's levels is off by a mean of 1.54 Å² (20.6%), and it misses the limits that were set beforehand (20% in values, 50% in their differences, and 85% of those with the right sign). Its mean signed error is -9.8%, and its largest is 3.71 Å². Its differences between related molecules are 38% off, and 10 of the 11 that are clearly not zero have the right sign. On those 13, BEB on G₀W₀'s levels is off by 22.7%, and misses the limits too. On 7 more (alcohols, oxides of nitrogen and C2H2), which are too few to judge, the two are off by 12.5% and 20.6%, or 16.1% and 19.5% with a rough value for SiMe4.", "The rates, and the cross sections away from the peak, aren't checked.", "On 240 measured photoelectron bands up to 20 eV, of 50 small closed-shell molecules with no metal (matched in order), G₀W₀ is off by a mean of 0.24 eV (1.6%) and at most 1.0 eV, which passes the limit of 3% that was set beforehand. On 58 measured first bands of closed shells, many with heavy atoms, G₀W₀ is off by a mean of 0.15 eV (1.3%) and at most 0.5 eV, which passes the limit of 3% that was set beforehand. Radicals' aren't checked.", "On 16 measured polarisabilities (of hydrides, halides, three metallocenes and OsO4), ωB97M-V is off by a mean of 0.31 Å³ (3.6%), which passes the limit of 6% that was set beforehand, as do its trends. It had no case like this one, so this counts as unchecked."], "vertical_ionisation_energy_eV": {"ωB97M-V": 7.97, "PBE0-D3(BJ)": 7.79, "r²SCAN-D4": 7.73, "B2GP-PLYP-D3(BJ)": 7.89, "CCSD(T)": 8.08}, "Hartree–Fock_orbitals_[binding_eV,kinetic_eV,electrons]": [[8.1, 16.8, 2, "moved to the ionisation energy"], [10.9, 30.5, 2], [13.0, 28.0, 2], [13.5, 29.5, 4], [13.8, 25.8, 2], [14.7, 30.1, 2], [15.7, 24.4, 2], [16.3, 23.5, 4], [17.0, 19.4, 2], [22.3, 34.3, 2], [23.4, 30.6, 2], [27.6, 33.6, 4], [305.1, 435.9, 8]], "BEB_cross_section_Å²": {"8 eV": 0.0108, "10 eV": 0.679, "12 eV": 1.4, "15 eV": 2.86, "20 eV": 6.24, "30 eV": 11.0, "50 eV": 14.5, "70 eV": 15.0, "100 eV": 14.3, "200 eV": 11.0, "500 eV": 6.29, "1000 eV": 3.77}, "its_peak": {"eV": 68, "Å²": 15.0}, "BEB_rate_coefficient_for_Maxwellian_electrons_m³_per_s": {"kT = 2 eV": {"value": 7.8e-16, "with_the_methods'_highest_and_lowest_ionisation_energies": [7.3e-16, 9e-16]}, "kT = 3 eV": {"value": 4.6e-15, "with_the_methods'_highest_and_lowest_ionisation_energies": [4.4e-15, 5.1e-15]}, "kT = 5 eV": {"value": 2.5e-14, "with_the_methods'_highest_and_lowest_ionisation_energies": [2.4e-14, 2.6e-14]}, "kT = 10 eV": {"value": 1.1e-13, "with_the_methods'_highest_and_lowest_ionisation_energies": [1.1e-13, 1.2e-13]}}, "on_G₀W₀'s_levels": {"G₀W₀_levels_[binding_eV,kinetic_eV,electrons,make-up]": [[8.2, 18.2, 2, "50% Si 3p, 23% Si 3s"], [10.3, 31.2, 2, "65% C 2p"], [12.4, 28.7, 2, "52% C 2p, 47% H 1s"], [12.8, 30.1, 4, "62% C 2p, 35% H 1s"], [13.1, 26.1, 2, "52% C 2p, 34% H 1s"], [13.8, 30.8, 2, "76% C 2p"], [14.8, 24.8, 2, "66% C 2p, 26% H 1s"], [15.3, 23.9, 4, "64% C 2p, 30% H 1s"], [15.7, 19.2, 2, "59% C 2p, 24% Si 3s"], [19.9, 35.3, 2, "40% C 2s, 37% H 1s"], [20.8, 31.1, 2, "37% C 2s, 31% H 1s"], [24.1, 34.2, 4, "60% C 2s, 28% H 1s"], [279.2, 435.5, 8, "99% C 1s", "DFT's"]], "BEB_cross_section_Å²": {"10 eV": 0.556, "12 eV": 1.34, "15 eV": 3.15, "20 eV": 7.03, "30 eV": 12.3, "50 eV": 16.0, "70 eV": 16.4, "100 eV": 15.6, "200 eV": 11.9, "500 eV": 6.76, "1000 eV": 4.05}, "its_peak": {"eV": 66, "Å²": 16.4}, "BEB_rate_coefficient_for_Maxwellian_electrons_m³_per_s": {"kT = 2 eV": 7.5e-16, "kT = 3 eV": 4.8e-15, "kT = 5 eV": 2.7e-14, "kT = 10 eV": 1.3e-13}, "agreement": "Its first level, at 8.16 eV, is 2% above ωB97M-V's vertical ionisation energy. Its peak is 9% above that on Hartree–Fock's levels, and its rate at kT = 3 eV is 4% above theirs."}, "in_ωB97M-V": {"dipole_moment_D": 1.3, "mean_polarisability_Å³": 13.0}, "atoms_in_ωB97X-D3(BJ)_Å": "Si 0.000 0.000 0.000; C 2.331 -1.425 -0.995; C 1.811 -0.052 -0.558; H 1.681 -1.870 -1.766; H 3.352 -1.376 -1.408; H 2.351 -2.131 -0.149; H 1.835 0.659 -1.412; H 2.468 0.408 0.203; C -1.375 2.304 1.119; C 0.003 1.725 0.788; H -1.309 3.258 1.667; H -1.960 2.490 0.204; H -1.963 1.605 1.737; H 0.605 2.428 0.184; H 0.594 1.580 1.717", "run_times": ["ωB97X-D3(BJ) relaxations of a neutral species, with its vibrations, and its single points in four functionals and with spin–orbit coupling, and its ions at that structure, its Hartree–Fock orbitals and its dipole in small fields, in PySCF (15 atoms): 570 s on 4 vCPUs (AMD EPYC).", "ωB97X-D3(BJ) single points of a neutral and its cation, with the neutral's Hartree–Fock orbitals and G0W0 levels, in PySCF (15 atoms): 76 s on 4 vCPUs (AMD EPYC)."]}